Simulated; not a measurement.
{"formula": "Mn2SnF6", "space_group": "C2/m", "property": "magnetocrystalline anisotropy and orbital moments", "method": {"name": "r²SCAN with spin–orbit coupling, in the projected form, by second variation", "program": "dft", "known_error": "On insulators with first-row d³ or high-spin d⁵ ions in our tests, it missed the measured anisotropy by up to 0.35 meV per magnetic atom. On eight of those in the DFT code, second variation missed by up to 0.13 meV, which was half of that crystal's measured value, and gave the wrong sign for one with a tiny anisotropy. r²SCAN has no unique form for spins that can tilt. On 60 random magnets with small cells, in the DFT code but with older PAW data and coarser k-meshes, the spin–orbit part in its multicollinear form, which we trust less, differed from the projected form's by a median of 21%, and had the other sign for 6. In the projected form, second variation came within 10% of self-consistent runs for 56 of the 58 of those that had both."}, "notes": ["These values belong to the calculated collinear order, which may well not be the real one, and another order would have others.", "The anisotropy is for 0 K, and includes the dipolar energy. We haven't tested the orbital moments against measurements.", "An element's sites are numbered as they come in the structure.", "The remaining notes are on the crystal's structure and ground state.", "In our tests on five chlorides and bromides, the gap in r²SCAN with a U was up to 1.5 eV too narrow. We have tested no fluoride, whose gap may be several eV too narrow.", "r²SCAN+U can choose the wrong magnetic order, or give one to a crystal that really has none."], "caution": "Some of these results are doubtful; see the notes after them.", "values": {"anisotropy_constant_MJ_per_m3": 0.059, "anisotropy_energy_meV_per_magnetic_atom": 0.026, "easy_axis": "[1 −0.47 0.93]", "hard_axis": "[0.12 1 −0.10]", "direction_is_clear_of_the_known_error": false, "orbital_moments_μB": {"spins along [1 −0.47 0.93]": {"Mn": 0.002}, "spins along [−0.10 0.69 1]": {"Mn": 0.002}}}, "structure": {"cell": {"a": 10.72, "b": 4.071, "c": 7.419, "beta": 118.6}, "sites": [["Mn", "4i", 0.1752, 0, 0.6052], ["Sn", "2a", 0, 0, 0], ["F", "4i", 0.0141, 0, 0.6881], ["F", "4i", 0.2821, 0, 0.4108], ["F", "4i", 0.352, 0, 0.8933]], "relaxed_in": "r²SCAN+U (U = 1.7 eV on Mn)", "starting_structure": "a calculated one from the Alexandria database"}, "ground_state": {"method": "r²SCAN+U", "program": "dft", "energy_above_hull_meV_per_atom": 75, "magnetic_order": "antiferromagnetic"}, "notes_on_the_results": {"notes": ["In the calculated order, spins are parallel out to 3.31 Å, and opposed in half of the Mn–Mn pairs at 3.40 Å and in all at 4.07 Å. The real crystal's pattern can be another.", "Spin–orbit coupling is added to the collinear state by second variation. In r²SCAN the spin moments within atomic spheres are Mn ±4.19, F1 ±0.06, F3 ±0.03 μB. This calculation leaves out the U, so its moments and gap differ from the ground state's. Without spin–orbit coupling, and on a rough k-mesh, the gap is about 2.8 eV.", "The easiest direction comes out as [1 −0.47 0.93]. Spins along [−0.10 0.69 1] cost 0.0262 meV per magnetic atom more, and along [0.12 1 −0.10], the hardest, 0.1501. The barrier between the first two is K = 0.059 MJ/m³. K is less than semilocal functionals usually miss by in an insulator, so which direction is easier isn't settled. The order has less symmetry than the crystal, and this is for the domain whose spins are reversed by the shortest step along [110] and kept by that along [1 −1 0].", "In meV per magnetic atom, the energy along [−0.10 0.69 1] less that along [1 −0.47 0.93] is made of −0.0004 from spin–orbit coupling in second variation and +0.0265 from the dipolar fields between the atoms (without a sample's shape). Half the change in each element's spin–orbit energy is Mn +0.0017, Sn +0.0023, F −0.0042. That splits what two elements cause together equally between them, and would add up to the first part if second order were exact.", "Orbital moments are means over a site's atoms, projected on orthogonalised (Löwdin) atomic orbitals, in second variation, and positive where parallel to the atom's spin.", "The dipolar part is summed over the spin density of the run without spin–orbit coupling. It leaves out each atom's field on itself, taking an atom to be all the points that lie nearest to it. With touching spheres as the atoms, it would be +0.0217 meV per magnetic atom, in place of +0.0265.", "In its projected form, r²SCAN sees the spin density only along the direction that is being tested, so a tilt of the spins away from that direction has no exchange field.", "The finest k-mesh has 288 points, with a smearing of 0.05 eV. The directions are compared by their free energies at that smearing. The PAW data and the cutoff, of 627 eV, are the defaults of the DFT code."]}, "run_times": {"this_property": ["r²SCAN single point (18 atoms, 36 k-points, spin-polarised): 19 s on 4 vCPUs (Intel Xeon).", "NumPy and SciPy, dipolar sum over the spin density: 10 s on 4 vCPUs (Intel Xeon).", "r²SCAN single point with force-theorem magnetic anisotropy, continued from the converged state (18 atoms, 36 k-points, 288-point k-mesh for the non-self-consistent bands, spin-polarised): 4.0 min on 4 vCPUs (Intel Xeon).", "Together these used 18 vCPU-minutes."]}}